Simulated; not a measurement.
{"formula": "MoTe2", "space_group": "P6_3/mmc", "property": "a dopant's or impurity's charge states, levels and formation energy", "of": {"defect": "In on Mo's site"}, "series": ["Guests on Mo's site in MoTe2 (P6_3/mmc)", "In on Mo's site in different crystals"], "results": {"r²SCAN+rVV10": {"method": {"name": "r²SCAN+rVV10 supercell at one k-point, searched from several starting structures in PBEsol, corrected for its size, and set against HSE06's band edges, with the energies of the states that are stable or nearly so from a larger supercell of 114 atoms at four k-points", "program": "VASP 6.6.1 for the supercells and the alignment of the band edges, and our DFT code for the host's permittivities, gap in HSE06 and competing phases, with our own scripts for the search, the relaxations and the size correction", "known_error": "As it's run here, 23 levels of single acceptors were 0.20 eV from measured ones on average, or 48% of their mean depth, and mostly too deep. It gave no value for 1 more, which may be the harder ones. The tests of the method as it's run here weren't blind: the calculation, and our rules for which values count, were refined after results on those cases had been seen, though nothing was fitted to them. With earlier builds and no larger supercell, a blind test missed our pass mark on 15 acceptors, whose depths were 0.20 eV from measured ones on average (75% of the mean depth), and mostly too large. Formation energies were checked only for 8 interstitial 3d metals in Si, and were 0.43 eV (16%) from measured ones on average, and mostly too low.", "formation_energies": "They are VASP's, all lowered by 0.03 eV, which is our DFT code's difference from it on single points at a charge of 0, each with its own elements. That is because VASP's PAW files here are lighter."}, "values": {"host_band_gap_in_HSE06_eV": 1.19, "stable_charges": null, "transition_levels": [{"charges": "+1/0", "above_valence_band_eV": null, "below_conduction_band_eV": null}, {"charges": "0/-1", "above_valence_band_eV": 0.64, "below_conduction_band_eV": 0.55}, {"charges": "-1/-2", "above_valence_band_eV": 0.83, "below_conduction_band_eV": 0.36}, {"charges": "-2/-3", "above_valence_band_eV": 1.18, "below_conduction_band_eV": 0.01}], "formation_energy_with_fermi_level_at_valence_band_top_eV": {"+1": null, "0": 2.93, "-1": 3.57, "-2": 4.4, "-3": 5.58}, "formation_energy_with_fermi_level_in_mid_gap_eV": null, "growth_for_these_energies": {"favours_the_defect": "most", "chemical_potentials_from_elements_at_0_K_eV": {"In": -1.02, "Mo": -0.88}, "in_equilibrium_with": ["solid In₂Te₅ from the Materials Project", "solid In₂Te₃ from our own calculations"]}, "unpaired_electrons": {"+1": 2, "0": null, "-1": null, "-2": 1, "-3": 0}, "capture_of_a_carrier": {"check_of_the_relaxation_energy": {"method": "r²SCAN+rVV10 in VASP, on its own structures, corrected for each cell's size", "in_the_first_supercell_at_one_k_point_eV": 0.05, "in_114_atoms_with_four_k_points_eV": 0.03}, "charge_before": -1, "captures": "hole", "zero_phonon_line_eV": 0.64, "relaxation_energy_eV": 0.05, "mean_phonon_energy_meV": null, "huang_rhys_factor": null, "classical_barrier_to_nonradiative_capture_eV": null, "emission_peak_if_radiative_eV": 0.59, "emission_width_at_300_K_eV": 0.12}}, "bader_charges": {"method": "Bader's partition of r²SCAN+rVV10's density in our DFT code, on VASP's structures and spins, in units of e. They are usually much smaller than formal charges.", "by_the_cell's_charge": {"+2": {"guest": 0.78, "atom_that_it_replaces": 0.68, "nearest_neighbours": [{"element": "Te", "count": 6, "mean_charge": -0.31, "in_the_perfect_crystal": -0.34}]}, "+1": {"guest": 0.78, "atom_that_it_replaces": 0.68, "nearest_neighbours": [{"element": "Mo", "count": 2, "mean_charge": 0.71, "in_the_perfect_crystal": 0.68}, {"element": "Te", "count": 6, "mean_charge": -0.33, "in_the_perfect_crystal": -0.34}]}, "0": {"guest": 0.78, "atom_that_it_replaces": 0.68, "nearest_neighbours": [{"element": "Te", "count": 6, "mean_charge": -0.37, "in_the_perfect_crystal": -0.34}]}, "−1": {"guest": 0.85, "atom_that_it_replaces": 0.68, "nearest_neighbours": [{"element": "Te", "count": 6, "mean_charge": -0.44, "in_the_perfect_crystal": -0.34}]}, "−2": {"guest": 0.85, "atom_that_it_replaces": 0.68, "nearest_neighbours": [{"element": "Te", "count": 6, "mean_charge": -0.47, "in_the_perfect_crystal": -0.34}]}, "−3": {"guest": 0.86, "atom_that_it_replaces": 0.68, "nearest_neighbours": [{"element": "Te", "count": 6, "mean_charge": -0.5, "in_the_perfect_crystal": -0.34}]}}}, "second_code": {"method": "Our DFT code repeated the stable states in r²SCAN+rVV10 as single points on VASP's structures and spins, with its own PAW files and its own energies of the elements. It then searched each for a lower electronic state, with the spin free and the atoms held. The structures, the band edges, any change in a larger supercell and any hydrogen-like estimate are taken from the first calculation, so those aren't checked.", "levels_above_valence_band": {"(0/−1)": {"VASP_eV": 0.64, "dft_eV": 0.65, "difference_as_percent_of_the_gap": 0.5}, "(−1/−2)": {"VASP_eV": 0.83, "dft_eV": 0.83, "difference_as_percent_of_the_gap": 0.1}, "(−2/−3)": {"VASP_eV": 1.18, "dft_eV": 1.19, "difference_as_percent_of_the_gap": 1.5}}, "search_by_charge": {"+2": "It found no state more than 0.05 eV lower.", "+1": "It found no state more than 0.05 eV lower.", "0": "It found no state more than 0.05 eV lower.", "−1": "It found no state more than 0.05 eV lower.", "−2": "It found no state more than 0.05 eV lower.", "−3": "It found no state more than 0.05 eV lower."}}, "g0w0": {"method": "Our DFT code ran G₀W₀ from r²SCAN, without spin–orbit coupling, on the host's own cell, with a k-mesh of 5×5×2, and on the defect's closed shells, with the supercell's 54 sites and one k-point. A closed shell's quasiparticle gives the level with the atoms held, and our own code corrects that for the cell's size, taking its charge as a point. It also adds the change that treating the layers as dielectric slabs makes to r²SCAN+rVV10's level in that cell. VASP's energy of the relaxation that follows is added where an electron leaves, and subtracted where one arrives. A level that takes several electrons at once is the mean of its steps. These levels weren't converged in the cell's size or checked against measurements, and a d or f level can depend strongly on the functional from which G₀W₀ starts.", "host's_gap_eV": 1.09, "levels": {"(−2/−3)": {"r²SCAN+rVV10's_level_as_percent_of_HSE06's_gap": 99, "G₀W₀'s_level_above_its_valence_band_eV": 1.09, "as_percent_of_its_gap": 100, "steps": [{"from_charge": -3, "to_charge": -2, "G₀W₀'s_level_with_the_atoms_held_eV": 1.22, "r²SCAN+rVV10's_relaxation_energy_eV": 0.05, "change_in_a_larger_supercell_eV": -0.18}]}}}}, "HSE06": {"method": {"name": "HSE06 supercell at one k-point, with the atoms relaxed from where r²SCAN+rVV10 left them after a search in PBEsol, and corrected for its size, with r²SCAN+rVV10's changes of energy in a larger supercell of 114 atoms at four k-points", "program": "Our DFT code, after the semilocal runs in VASP 6.6.1, with our own scripts for the search, the relaxations and the size correction", "known_error": "As it's run here, 22 levels of single acceptors were 0.12 eV from measured ones on average, or 29% of their mean depth. It gave no value for 2 more, which may be the harder ones. The tests of the method as it's run here weren't blind: the calculation, and our rules for which values count, were refined after results on those cases had been seen, though nothing was fitted to them."}, "values": {"host_band_gap_eV": 1.21, "stable_charges": null, "transition_levels": [{"charges": "+1/0", "above_valence_band_eV": null, "below_conduction_band_eV": null}, {"charges": "0/-1", "above_valence_band_eV": 0.54, "below_conduction_band_eV": 0.67}, {"charges": "-1/-2", "above_valence_band_eV": 0.66, "below_conduction_band_eV": 0.55}], "capture_of_a_carrier": {"charge_before": 0, "captures": "electron", "zero_phonon_line_eV": 0.67, "relaxation_energy_eV": 0.1, "mean_phonon_energy_meV": 15, "huang_rhys_factor": 6.5, "classical_barrier_to_nonradiative_capture_eV": 0.8, "emission_peak_if_radiative_eV": 0.57, "emission_width_at_300_K_eV": 0.17}}}, "DD-RSH-CAM": {"method": {"name": "DD-RSH-CAM supercell at one k-point, with the atoms relaxed from where r²SCAN+rVV10 left them after a search in PBEsol, and corrected for its size, with r²SCAN+rVV10's changes of energy in a larger supercell of 114 atoms at four k-points", "program": "Our DFT code, after the semilocal runs in VASP 6.6.1, with our own scripts for the search, the relaxations and the size correction", "known_error": "As it's run here, 20 levels of single acceptors were 0.53 eV from measured ones on average, or 122% of their mean depth, and mostly too deep. We count that as a miss. It gave no value for 4 more, which may be the harder ones. The tests of the method as it's run here weren't blind: the calculation, and our rules for which values count, were refined after results on those cases had been seen, though nothing was fitted to them."}, "values": {"host_band_gap_eV": 1.14, "stable_charges": null, "transition_levels": [{"charges": "+1/0", "above_valence_band_eV": null, "below_conduction_band_eV": null}, {"charges": "0/-1", "above_valence_band_eV": null, "below_conduction_band_eV": null}, {"charges": "-1/-2", "above_valence_band_eV": null, "below_conduction_band_eV": null}]}}}, "agreement": "This defect has no settled list of stable charges in r²SCAN+rVV10, HSE06 or DD-RSH-CAM, so the functionals aren't compared on those, or on whether it has donor or acceptor levels. Of the levels that can be compared, (−1/−2) differs most: r²SCAN+rVV10 and HSE06 put it 70% and 55% of the way up their gaps, and differ by 15% of the gap. Levels that aren't settled in r²SCAN+rVV10, HSE06 and DD-RSH-CAM are left out of this comparison, and may differ more. These results aren't independent: the hybrids start from r²SCAN+rVV10's structures and spins, or from each other's, and try no other charge, and r²SCAN+rVV10 takes HSE06's band edges.", "explaining_quantities": {"about": "These are for the first supercell, and the charges that came out stable, except those whose energy is only an estimate. Each functional relaxes from the last one's structure, and stops once it's predicted to gain under 8 meV more (16 in r²SCAN, after its first step), so distances may be a few hundredths of an Å off its own minimum, or still the last one's. One k-point can split bonds that should be equal, by as much as 6% for a soft centre in a narrow gap, and so a splitting of that size doesn't show a real distortion. A guest's move off its site may be false too. Orbitals are Kohn–Sham ones at the supercell's one k-point, which misses the band edges, and count from that functional's own valence-band top with no correction for the cell's charge, so they aren't transition levels. The nearest atoms needn't all be bonded.", "host_band_edges_on_r²SCAN+rVV10's_structure_with_the_mean_potentials_aligned": {"r²SCAN+rVV10": {"valence_band_top_eV": 0.0, "conduction_band_bottom_eV": 0.86}, "HSE06": {"valence_band_top_eV": -0.25, "conduction_band_bottom_eV": 0.94}}, "host_static_permittivity_in_r²SCAN_principal_values": [8.9, 20.4, 20.4], "r²SCAN+rVV10": {"moments_and_shares": "within VASP's atomic spheres", "nearest_atoms_of_the_replaced_atom_Å": {"Te": [2.71, 2.71, 2.72, 2.72, 2.72, 2.72]}, "by_charge": {"+2": {"is_settled": false, "nearest_atoms_Å": {"Te": [2.83, 2.84, 2.86, 2.86, 2.93, 3.0], "Mo": [3.52, 3.52]}, "guest_off_its_site_Å": 0.23, "largest_move_of_a_host_atom_Å": 0.28, "the_cell's_moment_μB": 1, "moment_on_the_guest_μB": -0.01, "highest_filled_orbital": {"eV": -0.14, "percent_on_the_guest": 1}, "lowest_empty_orbital": {"eV": -0.02, "percent_on_the_guest": 1}}, "+1": {"is_settled": false, "nearest_atoms_Å": {"Te": [2.84, 2.84, 2.85, 2.85, 2.97, 2.97], "Mo": [3.44, 3.46]}, "guest_off_its_site_Å": 0.3, "largest_move_of_a_host_atom_Å": 0.26, "the_cell's_moment_μB": 2, "moment_on_the_guest_μB": -0.01, "highest_filled_orbital": {"eV": -0.1, "percent_on_the_guest": 1}, "lowest_empty_orbital": {"eV": 0.16, "percent_on_the_guest": 2}}, "0": {"is_settled": false, "nearest_atoms_Å": {"Te": [2.82, 2.82, 2.84, 2.84, 2.96, 2.97], "Mo": [3.47, 3.5]}, "guest_off_its_site_Å": 0.26, "largest_move_of_a_host_atom_Å": 0.23, "the_cell's_moment_μB": 3, "moment_on_the_guest_μB": -0.01, "highest_filled_orbital": {"eV": 0.11, "percent_on_the_guest": 1}, "lowest_empty_orbital": {"eV": 0.3, "percent_on_the_guest": 2}}, "-1": {"is_settled": false, "nearest_atoms_Å": {"Te": [2.85, 2.85, 2.86, 2.86, 2.91, 2.91]}, "guest_off_its_site_Å": 0.11, "largest_move_of_a_host_atom_Å": 0.2, "the_cell's_moment_μB": 2, "moment_on_the_guest_μB": -0.01, "highest_filled_orbital": {"eV": 0.28, "percent_on_the_guest": 1}, "lowest_empty_orbital": {"eV": 0.64, "percent_on_the_guest": 1}}, "-2": {"is_settled": false, "nearest_atoms_Å": {"Te": [2.85, 2.85, 2.85, 2.85, 2.9, 2.9]}, "guest_off_its_site_Å": 0.12, "largest_move_of_a_host_atom_Å": 0.2, "the_cell's_moment_μB": 1, "moment_on_the_guest_μB": 0.0, "highest_filled_orbital": {"eV": 0.59, "percent_on_the_guest": 1}, "lowest_empty_orbital": {"eV": 0.97, "percent_on_the_guest": 1}}, "-3": {"is_settled": false, "nearest_atoms_Å": {"Te": [2.84, 2.84, 2.85, 2.85, 2.89, 2.89]}, "guest_off_its_site_Å": 0.09, "largest_move_of_a_host_atom_Å": 0.18, "the_cell's_moment_μB": 0, "highest_filled_orbital": {"eV": 0.8, "percent_on_the_guest": 1}, "lowest_empty_orbital": {"eV": 1.09, "percent_on_the_guest": 0}}}}, "HSE06": {"moments_and_shares": "Hirshfeld's and Voronoi's, in our DFT code", "nearest_atoms_of_the_replaced_atom_Å": {"Te": [2.7, 2.7, 2.71, 2.71, 2.71, 2.71]}, "by_charge": {"+2": {"is_settled": false, "nearest_atoms_Å": {"Te": [2.84, 2.85, 2.86, 2.87, 2.94, 3.0], "Mo": [3.53, 3.53]}, "guest_off_its_site_Å": 0.23, "largest_move_of_a_host_atom_Å": 0.3, "the_cell's_moment_μB": 1, "moment_on_the_guest_μB": 0.02, "highest_filled_orbital": {"eV": -0.14, "percent_on_the_guest": 1}, "lowest_empty_orbital": {"eV": 0.21, "percent_on_the_guest": 2}}, "+1": {"is_settled": false, "nearest_atoms_Å": {"Te": [2.84, 2.84, 2.85, 2.85, 2.98, 2.98], "Mo": [3.43, 3.46]}, "guest_off_its_site_Å": 0.3, "largest_move_of_a_host_atom_Å": 0.28, "the_cell's_moment_μB": 2, "moment_on_the_guest_μB": 0.04, "highest_filled_orbital": {"eV": -0.16, "percent_on_the_guest": 2}, "lowest_empty_orbital": {"eV": 0.44, "percent_on_the_guest": 4}}, "0": {"is_settled": false, "nearest_atoms_Å": {"Te": [2.83, 2.83, 2.84, 2.84, 2.97, 2.97], "Mo": [3.48, 3.5]}, "guest_off_its_site_Å": 0.27, "largest_move_of_a_host_atom_Å": 0.25, "the_cell's_moment_μB": 3, "moment_on_the_guest_μB": 0.05, "highest_filled_orbital": {"eV": 0.02, "percent_on_the_guest": 2}, "lowest_empty_orbital": {"eV": 0.61, "percent_on_the_guest": 4}}, "-1": {"is_settled": false, "nearest_atoms_Å": {"Te": [2.86, 2.86, 2.87, 2.87, 2.91, 2.91]}, "guest_off_its_site_Å": 0.1, "largest_move_of_a_host_atom_Å": 0.22, "the_cell's_moment_μB": 2, "moment_on_the_guest_μB": 0.02, "highest_filled_orbital": {"eV": 0.3, "percent_on_the_guest": 4}, "lowest_empty_orbital": {"eV": 0.96, "percent_on_the_guest": 2}}, "-2": {"is_settled": false, "nearest_atoms_Å": {"Te": [2.85, 2.85, 2.85, 2.85, 2.9, 2.91]}, "guest_off_its_site_Å": 0.11, "largest_move_of_a_host_atom_Å": 0.22, "the_cell's_moment_μB": 1, "moment_on_the_guest_μB": 0.01, "highest_filled_orbital": {"eV": 0.51, "percent_on_the_guest": 2}, "lowest_empty_orbital": {"eV": 1.41, "percent_on_the_guest": 2}}}}, "DD-RSH-CAM": {"moments_and_shares": "Hirshfeld's and Voronoi's, in our DFT code", "nearest_atoms_of_the_replaced_atom_Å": {"Te": [2.7, 2.7, 2.71, 2.71, 2.71, 2.71]}, "by_charge": {"+2": {"is_settled": false, "nearest_atoms_Å": {"Te": [2.85, 2.86, 2.87, 2.88, 2.95, 3.01], "Mo": [3.53, 3.53]}, "guest_off_its_site_Å": 0.23, "largest_move_of_a_host_atom_Å": 0.31, "the_cell's_moment_μB": 1, "moment_on_the_guest_μB": 0.03, "highest_filled_orbital": {"eV": -0.12, "percent_on_the_guest": 1}, "lowest_empty_orbital": {"eV": 0.23, "percent_on_the_guest": 2}}, "+1": {"is_settled": false, "nearest_atoms_Å": {"Te": [2.86, 2.86, 2.86, 2.86, 2.99, 2.99], "Mo": [3.43, 3.46]}, "guest_off_its_site_Å": 0.3, "largest_move_of_a_host_atom_Å": 0.29, "the_cell's_moment_μB": 2, "moment_on_the_guest_μB": 0.04, "highest_filled_orbital": {"eV": -0.13, "percent_on_the_guest": 2}, "lowest_empty_orbital": {"eV": 0.43, "percent_on_the_guest": 3}}, "0": {"is_settled": false, "nearest_atoms_Å": {"Te": [2.84, 2.84, 2.85, 2.85, 2.98, 2.98], "Mo": [3.48, 3.51]}, "guest_off_its_site_Å": 0.27, "largest_move_of_a_host_atom_Å": 0.26, "the_cell's_moment_μB": 3, "moment_on_the_guest_μB": 0.05, "highest_filled_orbital": {"eV": 0.0, "percent_on_the_guest": 2}, "lowest_empty_orbital": {"eV": 0.57, "percent_on_the_guest": 4}}, "-1": {"is_settled": false, "nearest_atoms_Å": {"Te": [2.87, 2.87, 2.88, 2.88, 2.92, 2.92]}, "guest_off_its_site_Å": 0.11, "largest_move_of_a_host_atom_Å": 0.23, "the_cell's_moment_μB": 2, "moment_on_the_guest_μB": 0.02, "highest_filled_orbital": {"eV": 0.3, "percent_on_the_guest": 4}, "lowest_empty_orbital": {"eV": 0.89, "percent_on_the_guest": 2}}, "-2": {"is_settled": false, "nearest_atoms_Å": {"Te": [2.86, 2.86, 2.87, 2.87, 2.91, 2.92]}, "guest_off_its_site_Å": 0.12, "largest_move_of_a_host_atom_Å": 0.23, "the_cell's_moment_μB": 1, "moment_on_the_guest_μB": 0.01, "highest_filled_orbital": {"eV": 0.46, "percent_on_the_guest": 2}, "lowest_empty_orbital": {"eV": 1.35, "percent_on_the_guest": 2}}}}}, "structure": {"host": {"relaxed_in": "r²SCAN+rVV10", "relaxed_by": "our DFT code", "cell": {"a": 3.542, "c": 14.181}, "sites": [["Mo", "2c", "1/3", "2/3", 0.25], ["Te", "4f", "1/3", "2/3", 0.6235]], "starting_structure": "a measured one from the Crystallography Open Database"}, "defect_in_r²SCAN+rVV10": {"supercell_vectors_Å": [[10.627, 0.0, 0.0], [5.313, 9.203, 0.0], [0.0, 0.0, 14.181]], "the_16_nearest_atoms_from_the_guest_by_charge_Å": {"+2, not settled": [["Te", -0.26, 2.17, 1.8], ["Te", 1.75, -1.34, 1.79], ["Te", -0.27, 2.13, -1.89], ["Te", 1.71, -1.32, -1.88], ["Te", -2.09, -1.22, 1.67], ["Te", -2.06, -1.21, -1.81], ["Mo", 1.59, 3.14, -0.06], ["Mo", 3.51, -0.22, -0.07], ["Mo", -2.08, 3.15, -0.07], ["Mo", 1.69, -3.4, -0.07], ["Mo", -3.92, -0.16, -0.08], ["Mo", -2.08, -3.35, -0.09], ["Te", 3.3, 1.89, 1.68], ["Te", 3.29, 1.88, -1.82], ["Te", -3.74, 1.91, 1.72], ["Te", -0.21, -4.22, 1.72]], "+1, not settled": [["Te", -0.31, 2.12, 1.86], ["Te", -0.31, 2.12, -1.86], ["Te", 1.69, -1.36, 1.84], ["Te", 1.69, -1.36, -1.85], ["Te", -2.08, -1.23, 1.72], ["Te", -2.08, -1.23, -1.73], ["Mo", 1.51, 3.09, 0.0], ["Mo", 3.45, -0.27, 0.0], ["Mo", -2.13, 3.13, 0.0], ["Mo", 1.65, -3.44, -0.01], ["Mo", -3.94, -0.18, 0.0], ["Mo", -2.09, -3.36, 0.0], ["Te", 3.27, 1.86, 1.73], ["Te", 3.27, 1.87, -1.73], ["Te", -3.77, 1.88, 1.79], ["Te", -3.77, 1.88, -1.79]], "0, not settled": [["Te", -0.26, 2.11, 1.86], ["Te", -0.26, 2.11, -1.86], ["Te", 1.71, -1.32, 1.85], ["Te", 1.7, -1.31, -1.85], ["Te", -2.07, -1.23, 1.72], ["Te", -2.07, -1.23, -1.73], ["Mo", 1.54, 3.11, 0.0], ["Mo", 3.49, -0.26, 0.0], ["Mo", -2.03, 3.08, 0.0], ["Mo", 1.66, -3.34, 0.0], ["Mo", -3.92, -0.17, 0.0], ["Mo", -2.07, -3.36, 0.0], ["Te", 3.29, 1.87, 1.73], ["Te", 3.29, 1.87, -1.73], ["Te", -3.75, 1.9, 1.78], ["Te", -3.75, 1.9, -1.78]], "-1, not settled": [["Te", -0.1, 2.17, -1.85], ["Te", -0.1, 2.17, 1.85], ["Te", 1.83, -1.21, 1.84], ["Te", 1.83, -1.2, -1.84], ["Te", -1.95, -1.16, 1.81], ["Te", -1.95, -1.16, -1.81], ["Mo", 1.68, 3.18, 0.0], ["Mo", 3.62, -0.17, 0.0], ["Mo", -1.89, 3.16, 0.0], ["Mo", 1.79, -3.26, 0.0], ["Mo", -3.76, -0.11, 0.0], ["Mo", -1.93, -3.25, 0.0], ["Te", 3.42, 1.95, 1.73], ["Te", 3.42, 1.95, -1.73], ["Te", -3.61, 1.97, 1.77], ["Te", -3.61, 1.97, -1.77]], "-2, not settled": [["Te", -0.12, 2.15, 1.86], ["Te", -0.12, 2.16, -1.86], ["Te", 1.81, -1.21, -1.84], ["Te", 1.81, -1.21, 1.84], ["Te", -1.96, -1.16, -1.79], ["Te", -1.96, -1.16, 1.79], ["Mo", 1.64, 3.18, 0.0], ["Mo", 3.61, -0.21, 0.0], ["Mo", -1.89, 3.16, 0.0], ["Mo", 1.77, -3.26, 0.0], ["Mo", -3.8, -0.14, 0.0], ["Mo", -1.96, -3.26, 0.0], ["Te", 3.39, 1.93, 1.72], ["Te", 3.39, 1.93, -1.72], ["Te", -3.62, 1.95, 1.76], ["Te", -3.62, 1.96, -1.77]], "-3, not settled": [["Te", -0.1, 2.15, 1.85], ["Te", -0.1, 2.16, -1.85], ["Te", 1.82, -1.19, -1.84], ["Te", 1.82, -1.19, 1.84], ["Te", -1.95, -1.15, 1.8], ["Te", -1.95, -1.15, -1.8], ["Mo", 1.67, 3.18, 0.0], ["Mo", 3.61, -0.16, 0.0], ["Mo", -1.86, 3.13, 0.0], ["Mo", 1.78, -3.22, 0.0], ["Mo", -3.77, -0.09, 0.0], ["Mo", -1.93, -3.25, 0.0], ["Te", 3.42, 1.96, 1.73], ["Te", 3.42, 1.95, -1.74], ["Te", -3.61, 1.99, 1.77], ["Te", -3.61, 1.99, -1.78]]}}}, "notes": {"on all the methods": ["Charges from +3 to −3 were calculated, in a supercell of 54 atoms whose images lie 10.6 Å apart. There, at one mean-value k-point, away from Γ, VASP relaxed 75 defect structures with PBEsol, and then, with r²SCAN+rVV10, the best at each charge that the defect held. A relaxation stops, often at its first step in the second functional, once it is predicted to gain under 4 meV more in the first or 8 meV in the second (16 after its first step), and that gain is counted. One that runs out of steps may have up to 50 meV left. The size correction (after Kumagai and Oba) uses a static permittivity of 9 to 20 by axis. That correction takes the crystal as uniform, and served for the search's comparisons of sites, structures and spins in PBEsol and r²SCAN+rVV10, and for relaxation energies. For the formation energies and levels it was then replaced, in each functional and supercell, by a like correction for a Gaussian charge in a stack of dielectric slabs, one for each layer, with 0.5 Å of vacuum between them and the same overall permittivities. That includes a dipole across the nearest gap between layers, whose size was matched to the far atoms' potentials. None of the tests against measurements used the slabs. Of the structures in PBEsol, 32 began from random distortions, at charges of +2, +1, 0, −1, −2 and −3. Where PBEsol left other forms near the best there, the lowest few were relaxed in r²SCAN+rVV10 too. Last, three in PBEsol began from the best structure of a nearby charge. That stage, with its finds carried to nearby charges, lowered the first supercell's own state by 0.34 eV at +2.", "Only the nearest neighbours are listed, so longer bonds may be left out.", "Every value leaves out spin–orbit coupling, which in r²SCAN+rVV10 hardly changes the host's gap.", "The host was relaxed with its symmetry kept. On a coarser k-mesh that both codes took, VASP's gap with the supercell's PAW files differs from our DFT code's in HSE06 by −0.004 eV (−0.3%), and in DD-RSH-CAM by +0.008 eV (+0.7%).", "DD-RSH-CAM's share of exact exchange comes from the electronic permittivity in r²SCAN, and wasn't made self-consistent. Fitted to the screening in the random-phase approximation on r²SCAN's bands, its inverse range is 1.32 Å⁻¹.", "The search can still miss a lower structure. In 91 settled defects of a random sample, twelve further random starting structures at each charge that they held lowered the least energy at some Fermi level by over 0.1 eV in 11, in r²SCAN's first supercell. The median of those falls was 0.4 eV (17% of the gap), and the largest 1.9 eV. Counting unstable charges too, 27 of 424 states fell by over 0.1 eV. This record's values include no such further random structures.", "At a charge of +2, the stage with random starts replaced the search's earlier state, for a gain of under 0.5 eV. That earlier state didn't go on to any larger supercell or hybrid, where it could be the lower. ", "To scale any error here, 0.1 eV is 8.4% of this crystal's gap in HSE06. The tests and other runs of ours that the methods' notes cite mostly used earlier builds of the programs."], "on r²SCAN+rVV10": ["Aligned by the mean electrostatic potential, HSE06's valence-band top lies 0.25 eV below r²SCAN+rVV10's, and its conduction-band bottom 0.08 eV above r²SCAN+rVV10's, whose gap is 0.86 eV with the supercell's settings. Unless it is said below, a deep level stays put while those edges move, so its depth changes by that edge's shift.", "With r²SCAN+rVV10, VASP also relaxed the states that are stable or nearly so in a larger supercell, of 114 atoms whose images lie 15.4 Å apart, and corrected them likewise. That changed their energies by −0.23 eV at 0, −0.16 eV at −1, −0.29 eV at −2 and −0.47 eV at −3. In that cell they and the perfect crystal were last relaxed with four k-points in place of one, which by itself changed their energies by up to 0.02 eV. One more state was run in that cell, but at a charge of +1, a carrier that was held in the first cell didn't stay localised there by our test, which can be too strict, so its energy is less sure. One more state was run in that cell, but at a charge of +2, a carrier that was held in the first cell didn't stay localised there by our test, which can be too strict, so its energy is less sure. The results include those changes, while the structures and the relaxation that follows a capture are the first cell's. Any other charge takes the change of the nearest one that was repeated. Counting from the valence-band top, the first cell alone gave (+2/+1) at 0.15 eV; (+1/0) at 0.43 eV; (0/−1) at 0.57 eV; (−1/−2) at 0.96 eV. Not all of that is settled. A still larger cell might move (−1/−2), (−2/−3) and the formation energy by up to as much again, either way.", "At a charge of −1, with two unpaired electrons and 73% of the atoms' spin on four Mo, it has 6 Te at 2.85 to 2.91 Å, where Mo had 6 Te at 2.72 Å. At a charge of 0, with three unpaired electrons and 60% of the atoms' spin on four Mo, it has 6 Te at 2.82 to 2.97 Å, where Mo had 6 Te at 2.72 Å, and lies 0.3 Å off the site. At a charge of −2, with one unpaired electron and 74% of the atoms' spin on four Mo, it has 6 Te at 2.85 to 2.90 Å, where Mo had 6 Te at 2.72 Å. At a charge of +1, with two unpaired electrons and 45% of the atoms' spin on two Mo, it has 6 Te at 2.84 to 2.97 Å and 2 Mo at 3.45 Å, where Mo had 6 Te at 2.72 Å and 2 Mo at 3.54 Å, and lies 0.3 Å off the site. At a charge of −3, it has 6 Te at 2.84 to 2.89 Å, where Mo had 6 Te at 2.72 Å.", "At a charge of −1 the defect can capture a hole from the valence-band top, which frees 0.64 eV. The atoms then move, by 2.5 amu^½ Å in mass-weighted distance, and give 0.05 eV to phonons, so the emission peaks at 0.59 eV. They relax too little within the cell for the phonons' energy to be told from noise, but by a classical estimate the band is 0.12 eV wide at half its height at 300 K. As it came, that energy is 16 meV, for a Huang–Rhys factor of 3.3, which is only for information. The two states' parabolas cross 1.6 eV up, which is the classical barrier to capture without light. Any error in HSE06's gap passes into these energies. With so little relaxation the barrier can't be told from noise either. In our tests of an earlier version of this method in GaN, emission peaks were 0.15 to 0.9 eV too low, or 4 to 26% of its gap.", "Each layer's mean position in its plane was held, since in a supercell one defect can make whole layers slide, as it couldn't in a large crystal. The spin isn't settled, since in the first supercell, with one unpaired electron the charge of 0 lies only about 0.05 eV higher than with three; and with no unpaired electrons the charge of −1 lies only about 0.15 eV higher than with two. That near the conduction-band bottom, and at so high a charge, (−2/−3) may not lie in the gap at all, given the error of the correction for the cell's size.", "These further numbers aren't settled. At a charge of −2 the search for a trapped hole found one that is bound by 0.99 eV, but only 23% of it lies on its leading atom. The distortion that traps the hole costs 0.06 eV, so that its light would peak at 0.14 eV.", "At a charge of +2 the last hole lies on the host, is repelled by the defect, and is bound by less than the valence-band top moves from r²SCAN to HSE06, so that charge isn't counted. At a charge of +1 the larger supercell gave no usable energy for its lowest state, so that charge's energy and levels aren't settled. That charge may be the lowest in mid-gap, so the energy there isn't settled. Whether a charge more positive than +1 is stable isn't known, since that turns on an energy that this method can't give.", "These numbers aren't settled, and are only for information. The charges that came out stable are +2, +1, 0, −1, −2 and −3. With the Fermi level at the valence-band top, the formation energy came out at 3.60 eV at a charge of +3, 2.35 eV at +2 and 2.50 eV at +1. Counted from the valence-band top, the runs put the level (+2/+1) at 0.15 eV and the level (+1/0) at 0.43 eV. In mid-gap the formation energy came out at 2.93 eV.", "The level (−2/−3) lies inside r²SCAN's own conduction band, and would leave the gap if it moved with that edge to HSE06's. The charge −1 is stable by only 0.10 eV, which is within this method's error, so it may not be stable at all.", "The chemical potentials rest on energies at 0 K in r²SCAN+rVV10, by our DFT code, of the elements, the host and any competing phases, each relaxed within its symmetry and searched for lower magnetic states in small cells. Those phases were picked from lists of known and predicted crystals by earlier calculations and learned potentials' estimates, so one may have been missed. Unmeasured cells that seem to be only the host with a little of the guest weren't counted."], "on HSE06": ["Our DFT code then relaxed the perfect cell and ten of the defect's structures in HSE06, on the same lattice but without dispersion forces. The perfect cell's atoms moved by up to 0.02 Å, which gained 0.13 eV, and the defect's structures were given the same moves beforehand. The valence-band top and the gap of 1.21 eV are HSE06's by our DFT code for the crystal's own cell, whose atoms were relaxed likewise, but on a k-mesh and with its symmetry kept. That widened the gap by 0.02 eV.", "The study in r²SCAN has these doubts. At a charge of +2 the last hole lies on the host, is repelled by the defect, and is bound by less than the valence-band top moves from r²SCAN to HSE06, so that charge isn't counted. At a charge of +1 the larger supercell gave no usable energy for its lowest state, so that charge's energy and levels aren't settled. That charge may be the lowest in mid-gap, so the energy there isn't settled. Whether a charge more positive than +1 is stable isn't known, since that turns on an energy that this method can't give. The hybrid started only from its structures, so a level beside a charge of +1 isn't settled here either.", "A charge of +2 isn't counted, since in r²SCAN the last carrier at +2 lies on the host, and is repelled by the defect.", "At each structure's end our DFT code searched for a lower electronic state, with the net spin free. The atoms were held in that search, so it can miss a state that is lower only once they have moved. At a charge of −3 it found a state 0.18 eV lower, with a net moment of 0.0 μB, which isn't counted, since the host's atoms take moments in it.", "With r²SCAN+rVV10, VASP also relaxed the states that are stable or nearly so in a larger supercell, of 114 atoms whose images lie 15.4 Å apart, and corrected them likewise. That changed their energies by −0.23 eV at 0, −0.16 eV at −1, −0.29 eV at −2 and −0.47 eV at −3. In that cell they and the perfect crystal were last relaxed with four k-points in place of one, which by itself changed their energies by up to 0.02 eV. One more state was run in that cell, but at a charge of +1, a carrier that was held in the first cell didn't stay localised there by our test, which can be too strict, so its energy is less sure. One more state was run in that cell, but at a charge of +2, a carrier that was held in the first cell didn't stay localised there by our test, which can be too strict, so its energy is less sure. HSE06 wasn't run in that cell, and its energies at those charges are given the same changes. A still larger cell might move a level by up to as much again, either way. Any other charge takes the change of the nearest one that was repeated.", "As the Fermi level rises through the gap, the defect's charge seems to go from +2 to +1, then 0, then −1, then −2. (+2/+1) isn't settled, and came out 0.08 eV above the valence-band top and 1.13 eV below the conduction-band bottom. (+1/0) isn't settled, and came out 0.28 eV above the valence-band top and 0.93 eV below the conduction-band bottom. (0/−1) lies 0.54 eV above the valence-band top and 0.67 eV below the conduction-band bottom. (−1/−2) lies 0.66 eV above the valence-band top and 0.55 eV below the conduction-band bottom.", "Counting from the valence-band top, the study from r²SCAN+rVV10's energies, in HSE06's gap of 1.19 eV on r²SCAN's structure, has (+2/+1) at 0.15 eV; (+1/0) at 0.43 eV; (0/−1) at 0.64 eV; (−1/−2) at 0.83 eV; (−2/−3) at 1.17 eV. Not all of that study's levels are settled.", "At a charge of −1, with two unpaired electrons and 79% of the atoms' spin on six Mo, it has 6 Te at 2.86 to 2.91 Å, where Mo had 6 Te at 2.71 Å. At a charge of 0, with three unpaired electrons and 69% of the atoms' spin on four Mo and two Te, it has 6 Te at 2.83 to 2.97 Å, where Mo had 6 Te at 2.71 Å, and lies 0.3 Å off the site. At a charge of −2, with one unpaired electron and 86% of the atoms' spin on five Mo, it has 6 Te at 2.85 to 2.91 Å, where Mo had 6 Te at 2.71 Å. At a charge of +1, with two unpaired electrons and 79% of the atoms' spin on six Mo and two Te, it has 6 Te at 2.84 to 2.98 Å and 2 Mo at 3.44 Å, where Mo had 6 Te at 2.71 Å and 2 Mo at 3.54 Å, and lies 0.3 Å off the site. At a charge of +2, with one unpaired electron and 56% of the atoms' spin on two Te and two Mo, it has 6 Te at 2.84 to 3.00 Å, where Mo had 6 Te at 2.71 Å.", "The defect's own relaxation in HSE06 gained 0.08 eV at +3, 0.03 eV at +2, 0.02 eV at +1, 0.02 eV at 0, 0.02 eV at −1, 0.02 eV at −2 and 0.01 eV at −3.", "At a charge of 0 the defect can capture an electron from the conduction-band bottom, which frees 0.67 eV. The atoms then move, by 2.6 amu^½ Å in mass-weighted distance, and give 0.10 eV to phonons, so the emission peaks at 0.57 eV. By the forces that set off that motion, the phonons' mean energy is 15 meV, and so the Huang–Rhys factor is 6.5. That makes the band 0.09 eV wide at half its height in the cold, and 0.17 eV at 300 K. The two states' parabolas cross 0.80 eV up, which is the classical barrier to capture without light. Any error in HSE06's gap passes into these energies. Stiff modes rule the phonons' mean energy, so the Huang–Rhys factor is a lower bound. This hybrid's light, as it's calculated here, wasn't checked against measurement. This capture's relaxation rests on one k-point in the first supercell, and has no usable check on more. ", "Each layer's mean position in its plane was held, since in a supercell one defect can make whole layers slide, as it couldn't in a large crystal. That near the valence-band top, and at so high a charge, (+2/+1) may not lie in the gap at all, given the error of the correction for the cell's size.", "The charge −1 is stable by only 0.06 eV, which is within this method's error, so it may not be stable at all."], "on DD-RSH-CAM": ["Our DFT code then relaxed the perfect cell and ten of the defect's structures in DD-RSH-CAM, on the same lattice but without dispersion forces. The perfect cell's atoms moved by up to 0.02 Å, which gained 0.09 eV, and the defect's structures were given the same moves beforehand. The valence-band top and the gap of 1.14 eV are DD-RSH-CAM's by our DFT code for the crystal's own cell, whose atoms were relaxed likewise, but on a k-mesh and with its symmetry kept. That widened the gap by 0.01 eV. DD-RSH-CAM's share of exact exchange falls from 100% at short range to 6% at long range, which is the inverse of the crystal's electronic permittivity, and is half way between at 0.4 Å. Where a band edge is made of d levels whose shell isn't full, DD-RSH-CAM's gap can be far too wide: by 1 to 3 eV in the monoxides from MnO to NiO (Liu et al., 2020, J. Phys.: Condens. Matter 32, 015502). In our tests it is 0.7 eV too wide in TiO₂, whose shell is empty, and in LiCoO₂, whose cobalt has no moment, it is 6.5 eV where HSE06 gives 4.2.", "The study in r²SCAN has these doubts. At a charge of +2 the last hole lies on the host, is repelled by the defect, and is bound by less than the valence-band top moves from r²SCAN to HSE06, so that charge isn't counted. At a charge of +1 the larger supercell gave no usable energy for its lowest state, so that charge's energy and levels aren't settled. That charge may be the lowest in mid-gap, so the energy there isn't settled. Whether a charge more positive than +1 is stable isn't known, since that turns on an energy that this method can't give. The hybrid started only from its structures, so a level beside a charge of +1 isn't settled here either.", "A charge of +2 isn't counted, since in r²SCAN the last carrier at +2 lies on the host, and is repelled by the defect.", "At each structure's end our DFT code searched for a lower electronic state, with the net spin free. The atoms were held in that search, so it can miss a state that is lower only once they have moved. At a charge of −3 it found a state 0.24 eV lower, with a net moment of 0.0 μB, which isn't counted, since the host's atoms take moments in it.", "With r²SCAN+rVV10, VASP also relaxed the states that are stable or nearly so in a larger supercell, of 114 atoms whose images lie 15.4 Å apart, and corrected them likewise. That changed their energies by −0.23 eV at 0, −0.16 eV at −1, −0.29 eV at −2 and −0.47 eV at −3. In that cell they and the perfect crystal were last relaxed with four k-points in place of one, which by itself changed their energies by up to 0.02 eV. One more state was run in that cell, but at a charge of +1, a carrier that was held in the first cell didn't stay localised there by our test, which can be too strict, so its energy is less sure. One more state was run in that cell, but at a charge of +2, a carrier that was held in the first cell didn't stay localised there by our test, which can be too strict, so its energy is less sure. DD-RSH-CAM wasn't run in that cell, and its energies at those charges are given the same changes. A still larger cell might move a level by up to as much again, either way. Any other charge takes the change of the nearest one that was repeated.", "As the Fermi level rises through the gap, the defect's charge seems to go from +2 to +1, then 0, then −1, then −2. (+2/+1) isn't settled, and came out 0.04 eV above the valence-band top and 1.10 eV below the conduction-band bottom. (+1/0) isn't settled, and came out 0.26 eV above the valence-band top and 0.88 eV below the conduction-band bottom. (0/−1) isn't settled, and came out 0.53 eV above the valence-band top and 0.61 eV below the conduction-band bottom. (−1/−2) isn't settled, and came out 0.62 eV above the valence-band top and 0.52 eV below the conduction-band bottom.", "Counting from the valence-band top, the study from r²SCAN+rVV10's energies, in HSE06's gap of 1.2 eV, has (+2/+1) at 0.15 eV; (+1/0) at 0.43 eV; (0/−1) at 0.64 eV; (−1/−2) at 0.83 eV; (−2/−3) at 1.17 eV. That puts (+2/+1) 1.04 eV, (+1/0) 0.76 eV, (0/−1) 0.55 eV, (−1/−2) 0.36 eV and (−2/−3) 0.01 eV below HSE06's conduction-band bottom. Not all of that study's levels are settled.", "At a charge of −1, with two unpaired electrons and 90% of the atoms' spin on eight Mo, it has 6 Te at 2.87 to 2.92 Å, where Mo had 6 Te at 2.71 Å. At a charge of 0, with three unpaired electrons and 70% of the atoms' spin on six Mo, it has 6 Te at 2.84 to 2.98 Å, where Mo had 6 Te at 2.71 Å, and lies 0.3 Å off the site. At a charge of −2, with one unpaired electron and 84% of the atoms' spin on five Mo, it has 6 Te at 2.86 to 2.92 Å, where Mo had 6 Te at 2.71 Å. At a charge of +1, with two unpaired electrons and 68% of the atoms' spin on six Mo, it has 6 Te at 2.86 to 2.99 Å and 2 Mo at 3.43 to 3.46 Å, where Mo had 6 Te at 2.71 Å and 2 Mo at 3.54 Å, and lies 0.3 Å off the site. At a charge of +2, with one unpaired electron and 52% of the atoms' spin on two Te and two Mo, it has 6 Te at 2.85 to 3.01 Å, where Mo had 6 Te at 2.71 Å.", "The defect's own relaxation in DD-RSH-CAM gained 0.08 eV at +3, 0.03 eV at +2, 0.02 eV at +1, 0.03 eV at 0, 0.03 eV at −1, 0.02 eV at −2 and 0.02 eV at −3.", "The following capture's numbers are only for information, and aren't settled, since its level isn't. At a charge of 0 the defect can capture an electron from the conduction-band bottom, which frees 0.61 eV. The atoms then move, by 2.6 amu^½ Å in mass-weighted distance, and give 0.09 eV to phonons, so the emission peaks at 0.51 eV. By the forces that set off that motion, the phonons' mean energy is 15 meV, and so the Huang–Rhys factor is 6.2. That makes the band 0.09 eV wide at half its height in the cold, and 0.17 eV at 300 K. The two states' parabolas cross 0.69 eV up, which is the classical barrier to capture without light. Any error in DD-RSH-CAM's gap passes into these energies.", "Each layer's mean position in its plane was held, since in a supercell one defect can make whole layers slide, as it couldn't in a large crystal. That near the valence-band top, and at so high a charge, (+2/+1) may not lie in the gap at all, given the error of the correction for the cell's size."]}, "run_times": ["HSE06 single point, with a search for lower states, in our DFT code, 2 runs (54 atoms): 388 to 958 s each on 8 vCPUs (AMD EPYC, Intel Xeon).", "HSE06 relaxation, with a search for lower states, in our DFT code, 11 runs (54 atoms): 198 to 6,615 s each on 8 vCPUs (AMD EPYC, Intel Xeon).", "HSE06 band edges of the host in our DFT code (6 atoms): 5 s on 16 vCPUs (AMD EPYC).", "HSE06 relaxation of the host's own cell in our DFT code (6 atoms): 12 s on 8 vCPUs (AMD EPYC).", "HSE06 band edges of the host in our DFT code (6 atoms): 23 s on 8 vCPUs (Intel Xeon).", "DD-RSH-CAM single point, with a search for lower states, in our DFT code, 2 runs (54 atoms): 519 to 1,133 s each on 8 vCPUs (AMD EPYC).", "DD-RSH-CAM relaxation, with a search for lower states, in our DFT code, 11 runs (54 atoms): 305 to 10,321 s each on 8 vCPUs (AMD EPYC, Intel Xeon).", "DD-RSH-CAM band edges of the host in our DFT code (6 atoms): 8 s on 16 vCPUs (AMD EPYC).", "DD-RSH-CAM relaxation of the host's own cell in our DFT code (6 atoms): 12 s on 8 vCPUs (AMD EPYC).", "DD-RSH-CAM band edges of the host in our DFT code (6 atoms): 22 s on 8 vCPUs (Intel Xeon).", "HSE06 single point of a reference in our DFT code, 2 runs (1 atoms): 11 to 15 s each on 8 vCPUs (AMD EPYC).", "r²SCAN+rVV10 single point, with a search for lower states, in our DFT code, 7 runs (54 atoms): 200 to 1,104 s each on 8 vCPUs (AMD EPYC, Intel Xeon).", "r²SCAN+rVV10 single point of a reference in our DFT code, 2 runs (1 atoms): 3 to 4 s each on 8 vCPUs (AMD EPYC).", "G₀W₀ of the host in our DFT code (6 atoms): 19 s on 16 vCPUs (AMD EPYC).", "G₀W₀ of a doped supercell in our DFT code (54 atoms): 225 s on 16 vCPUs (AMD EPYC 9755)."]}